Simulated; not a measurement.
{"formula": "In7Sn5", "space_group": "Pmm2", "property": "Mössbauer parameters", "of": {"nucleus": "119Sn"}, "method": {"name": "r²SCAN", "program": "dft", "known_error": "In our tests its isomer shifts missed 27 measured ones by 0.12 mm/s on average, and its splittings were typically a quarter off, and too large for tin(II)."}, "notes": ["The parameters are for atoms at rest. Velocities are for the γ ray of 23.87 keV. The splitting has the sign of eQVzz, for the excited level's tabulated quadrupole moment Q of −132 mb (Stone, IAEA, INDC(NDS)-0833, 2021). A site's number counts its element's sites in the structure's order.", "The isomer shift is against CaSnO₃ or SnO₂, from the density at the nucleus by a straight line that is fitted to the measured shifts of 27 sites. How well it ranks similar crystals hasn't been tested.", "Spin–orbit coupling is left out, which can move the gradients at and beside In and Sn. In our tests it moved some heavy elements' by next to nothing, and Bi's in Bi₂Se₃ by over half.", "The remaining notes are on the crystal's structure and ground state.", "r²SCAN puts grey tin, the reference for Sn, about 0.1 eV per atom too far below white tin, the metal (against the real difference in Mehl et al., arXiv:2010.07168). So a metal's formation energy can be about 0.1 eV too high for each Sn atom, as our fit to measured intermetallics also finds, with a wide scatter. That changes its energy above the hull only where elemental Sn is a competing phase."], "values": {"sites": {"Sn1": {"isomer_shift_mm_per_s": 2.86, "quadrupole_splitting_mm_per_s": -0.44, "Vzz_1e21_V_per_m2": 5.2, "asymmetry": 0.3, "Vzz_axis": "along c"}, "Sn2": {"isomer_shift_mm_per_s": 2.9, "quadrupole_splitting_mm_per_s": -0.45, "Vzz_1e21_V_per_m2": 5.46, "asymmetry": 0.04, "Vzz_axis": "at 90° to its shortest bond (to Sn)"}, "Sn3": {"isomer_shift_mm_per_s": 2.86, "quadrupole_splitting_mm_per_s": -0.39, "Vzz_1e21_V_per_m2": 4.66, "asymmetry": 0.02, "Vzz_axis": "at 90° to its shortest bond (to Sn)"}}, "mean_isomer_shift_mm_per_s": 2.88}, "structure": {"cell": {"a": 3.186, "b": 9.627, "c": 10.521}, "sites": [["In", "1a", 0, 0, 0], ["In", "1a", 0, 0, 0.5], ["In", "1d", 0.5, 0.5, 0.2553], ["In", "2g", 0, 0.3334, 0.5043], ["In", "2h", 0.5, 0.1675, 0.7496], ["Sn", "1d", 0.5, 0.5, 0.7566], ["Sn", "2g", 0, 0.3325, 1.0025], ["Sn", "2h", 0.5, 0.1668, 0.254]], "relaxed_in": "r²SCAN", "starting_structure": "a calculated one from the Alexandria database"}, "ground_state": {"method": "r²SCAN", "program": "dft", "energy_above_hull_meV_per_atom": 97, "magnetic_order": "none"}, "notes_on_the_results": {"notes": ["At Sn1, a coarser mesh of k-points changes the quadrupole splitting by 0.03 mm/s.", "At Sn3, a coarser mesh of k-points changes the quadrupole splitting by 0.03 mm/s.", "By Löwdin's projections, Sn1's valence shell holds 1.63 s and 2.28 p electrons, of which the p orbital along the axis of Vzz holds 0.72 electrons, and the two across it 0.78 each on average; Sn2's valence shell holds 1.65 s and 2.26 p electrons, of which the p orbital along the axis of Vzz holds 0.72 electrons, and the two across it 0.77 each on average; Sn3's valence shell holds 1.63 s and 2.27 p electrons, of which the p orbital along the axis of Vzz holds 0.73 electrons, and the two across it 0.77 each on average. These counts move charge from anions to cations, so they compare only between sites with like neighbours, and to about 0.03 electron. In our tests an imbalance of under 0.2 electron followed the gradient poorly. In a few test crystals an s electron was worth about +3.6 mm/s of shift, and a p electron −0.4."]}, "run_times": {"this_property": ["r²SCAN single point with electric field gradients, 2 runs (12 atoms): 20 s (288 k-points) and 30 s (600 k-points) on 16 vCPUs (AMD EPYC).", "r²SCAN single point (12 atoms, 288 k-points): 24 s on 16 vCPUs (AMD EPYC).", "Together these used 20 vCPU-minutes."]}}